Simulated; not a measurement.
{"material": "amorphous Ca₂La₂O₅ on Si", "family": "amorphous insulators on silicon, germanium and other cubic channels", "design": {"channel": "Si", "host": "La", "guest": "Ca", "share": 0.5, "nitrogen": 0}, "what": "one periodic stack of amorphous Ca₂La₂O₅ and Si(001), with two interfaces", "formula": "Ca24La24O76Si88", "method": "A stack is periodic, with two abrupt interfaces on Si(001), and has no native oxide, interlayer, hydrogen or fixed charge. The insulator has just enough extra anions to take the electrons of the faces' cut bonds. The insulator was melted and quenched between the faces by the learned potential PET-MAD, with every mass set to 25 u, under restraints that keep the channel whole, its back bonds free of anions, the anions apart and the film unpolarised. Then r²SCAN relaxed it for up to about eight steps at one k-point, with the channel's inner planes held, and lined up the two sides by the potentials at their atoms. The insulator's edges are medians over 6 cells of the glass alone, which PET-MAD quenched and r²SCAN relaxed. They are from PBE0 with 1/ε∞ of exact exchange, in one snapshot of PET-MAD's zero-point and 300 K vibrations. The channel's edges are HSE06's at r²SCAN's lattice, with the valence edge raised as spin–orbit coupling raises r²SCAN's. The code is our DFT code, but for the channel's lattice and spin–orbit shift and the glass's ε∞, which are VASP's.", "check_against_measurements": {"summary": "This method failed its check, against internal photoemission from one group on 12 channels and photoemission from seven groups on silicon. Between channels, a change in the insulator's conduction edge over the channel's valence edge was 0.68 eV off (root mean square), where 0.5 was allowed and predicting no change gives 0.70. A change of insulator was 0.69 eV off for electrons, against 0.64, and 0.87 for holes, against 0.92. Without silica, both were about twice as far off as predicting no change. Against internal photoemission, the conduction edges of insulators other than silica lay 0.5 eV too low on silicon, on average, and 0.5 eV too high on germanium. Barriers for holes were 0.7 eV too high on average, and Al₂O₃'s and HfO₂'s on silicon 0.9 to 2.3 eV too high. Nine of the alloy channels weren't compared, SiGe among them. The channel's gap, which the barrier for electrons subtracts, is unchecked, as are the density, the permittivity and the bonds.", "properties": {}}, "caveats": ["The potential feels no long-range field, and it sets where the ions near the interface end up, and so the interface's dipole. Melting eight pairs again in r²SCAN moved their mean barriers by up to 0.7 eV, and the standard errors leave that out.", "A stack has a gap if r²SCAN gives it over 0.3 eV at its one k-point. The others are averaged in, and the mean is unsound if they are the majority.", "By our own rule, a cell is partly crystallised if its cations' strongest Bragg peak is over half a perfect crystal's. Glassy ones have 0.15 to 0.4 of it, and some lie between.", "The hybrid's gaps of these glasses can miss those of real films by about 2 eV either way. Silica's is 9.9 eV against a measured 8.9 (Afanas'ev and Stesmans, 2000)."], "against_photoemission": "This very pair wasn't compared. In the check's AlLaO₃ on Si, the insulator's conduction edge over the channel's valence edge is within 0.1 eV of one group's measured value, and the barrier for holes is 0.36 eV above what follows from that group's gap of the insulator. In the check's LaLuO₃ on Si, the insulator's conduction edge over the channel's valence edge is 0.12 eV below one group's measured value, and the barrier for holes is 0.21 eV above what follows from that group's gap of the insulator. In the check's LaScO₃ on Si, the insulator's conduction edge over the channel's valence edge is 0.18 eV below one group's measured value, and the barrier for holes is within 0.1 eV of what follows from that group's gap of the insulator. This design may miss by another amount.", "this_stack": {"electron_barrier_ev": 1.752, "hole_barrier_ev": 2.187, "r2scan_gap_at_one_k_point_ev": 1.181}, "mean_of_all_stacks": {"electron_barrier_ev": 1.718, "hole_barrier_ev": 2.22, "percent_with_a_gap": 100.0}, "partly_crystallised": false, "strongest_bragg_peak_of_the_cations": 0.206, "mean_atom_of_the_channel_faces": {"bonds_to_insulator_anions": 2.0, "bonds_to_insulator_cations": 0.0, "bonds_along_the_face": 0.0, "share_with_under_four_bonds": 0.0}, "largest_force_left_ev_angstrom": 0.153, "quench_ps": 14.4, "structure_from_learned_potential": {"lattice_angstrom": [[10.88, 0.0, 0.0], [0.0, 10.88, 0.0], [0.0, 0.0, 34.042]], "sites_fractional": [["Si", 0.0297, 0.0218, 0.4], ["Si", 0.235, 0.2303, 0.3972], ["Si", 0.9843, 0.4696, 0.4029], ["Si", 0.2721, 0.7696, 0.4019], ["Si", 0.4828, 0.9757, 0.3985], ["Si", 0.7665, 0.2668, 0.3996], ["Si", 0.5201, 0.5111, 0.3977], ["Si", 0.729, 0.7285, 0.4003], ["Si", 0.1228, 0.3718, 0.3591], ["Si", 0.3765, 0.1201, 0.3591], ["Si", 0.131, 0.8752, 0.3608], ["Si", 0.3736, 0.6236, 0.3606], ["Si", 0.6275, 0.3714, 0.3586], ["Si", 0.8779, 0.1231, 0.3613], ["Si", 0.6257, 0.8702, 0.3592], ["Si", 0.8804, 0.6219, 0.3635], ["Si", 0.9981, 0.2476, 0.3192], ["Si", 0.2501, 0.9989, 0.3189], ["Si", 0.0009, 0.7492, 0.3218], ["Si", 0.2487, 0.4995, 0.3201], ["Si", 0.4998, 0.2482, 0.3196], ["Si", 0.7508, 0.9998, 0.3206], ["Si", 0.4985, 0.7482, 0.3193], ["Si", 0.7537, 0.5023, 0.3203], ["Si", 0.125, 0.125, 0.2796], ["Si", 0.375, 0.375, 0.2796], ["Si", 0.125, 0.625, 0.2796], ["Si", 0.375, 0.875, 0.2796], ["Si", 0.625, 0.125, 0.2796], ["Si", 0.875, 0.375, 0.2796], ["Si", 0.625, 0.625, 0.2796], ["Si", 0.875, 0.875, 0.2796], ["Si", 0.0, 0.0, 0.2397], ["Si", 0.25, 0.25, 0.2397], ["Si", 0.0, 0.5, 0.2397], ["Si", 0.25, 0.75, 0.2397], ["Si", 0.5, 0.0, 0.2397], ["Si", 0.75, 0.25, 0.2397], ["Si", 0.5, 0.5, 0.2397], ["Si", 0.75, 0.75, 0.2397], ["Si", 0.125, 0.375, 0.1997], ["Si", 0.375, 0.125, 0.1997], ["Si", 0.125, 0.875, 0.1997], ["Si", 0.375, 0.625, 0.1997], ["Si", 0.625, 0.375, 0.1997], ["Si", 0.875, 0.125, 0.1997], ["Si", 0.625, 0.875, 0.1997], ["Si", 0.875, 0.625, 0.1997], ["Si", 0.0, 0.25, 0.1598], ["Si", 0.25, 0.0, 0.1598], ["Si", 0.0, 0.75, 0.1598], ["Si", 0.25, 0.5, 0.1598], ["Si", 0.5, 0.25, 0.1598], ["Si", 0.75, 0.0, 0.1598], ["Si", 0.5, 0.75, 0.1598], ["Si", 0.75, 0.5, 0.1598], ["Si", 0.125, 0.125, 0.1198], ["Si", 0.375, 0.375, 0.1198], ["Si", 0.125, 0.625, 0.1198], ["Si", 0.375, 0.875, 0.1198], ["Si", 0.625, 0.125, 0.1198], ["Si", 0.875, 0.375, 0.1198], ["Si", 0.625, 0.625, 0.1198], ["Si", 0.875, 0.875, 0.1198], ["Si", 0.0013, 0.9997, 0.081], ["Si", 0.2511, 0.2512, 0.078], ["Si", 0.0036, 0.4971, 0.079], ["Si", 0.2526, 0.7484, 0.0792], ["Si", 0.5007, 0.0014, 0.0779], ["Si", 0.7505, 0.2498, 0.0779], ["Si", 0.5044, 0.4962, 0.0803], ["Si", 0.7459, 0.7553, 0.0813], ["Si", 0.1286, 0.3765, 0.0352], ["Si", 0.3821, 0.1318, 0.0368], ["Si", 0.1325, 0.8832, 0.041], ["Si", 0.3816, 0.6203, 0.0406], ["Si", 0.6305, 0.381, 0.0371], ["Si", 0.8745, 0.1152, 0.0394], ["Si", 0.627, 0.8756, 0.0377], ["Si", 0.8771, 0.634, 0.0444], ["Si", 0.0155, 0.2179, 0.9999], ["Si", 0.2374, 0.0231, 0.9987], ["Si", 0.9887, 0.7708, 0.0058], ["Si", 0.2875, 0.4856, 0.9958], ["Si", 0.4907, 0.2741, 0.9952], ["Si", 0.7751, 0.9714, 0.9964], ["Si", 0.5195, 0.7281, 0.0004], ["Si", 0.7414, 0.5379, 0.0019], ["La", 0.7722, 0.9922, 0.4703], ["O", 0.9788, 0.2015, 0.6618], ["O", 0.0516, 0.7083, 0.9678], ["O", 0.47, 0.0376, 0.607], ["La", 0.3694, 0.5846, 0.697], ["O", 0.1829, 0.0818, 0.84], ["O", 0.9939, 0.9663, 0.897], ["O", 0.281, 0.9758, 0.9558], ["O", 0.9189, 0.145, 0.819], ["O", 0.7622, 0.7307, 0.8799], ["La", 0.1964, 0.1336, 0.9069], ["Ca", 0.071, 0.829, 0.4828], ["O", 0.1834, 0.3485, 0.8947], ["O", 0.0557, 0.4869, 0.8172], ["La", 0.3538, 0.7801, 0.8298], ["O", 0.7282, 0.2609, 0.7468], ["Ca", 0.966, 0.038, 0.5492], ["O", 0.1335, 0.1276, 0.4139], ["Ca", 0.2824, 0.0808, 0.5722], ["O", 0.8731, 0.3689, 0.4135], ["O", 0.221, 0.7113, 0.4424], ["O", 0.8939, 0.8774, 0.5156], ["O", 0.411, 0.3576, 0.6946], ["Ca", 0.8492, 0.4396, 0.7466], ["O", 0.1928, 0.7717, 0.8755], ["Ca", 0.8604, 0.3271, 0.4861], ["O", 0.6151, 0.189, 0.6727], ["O", 0.3799, 0.8719, 0.4149], ["O", 0.8148, 0.1525, 0.5186], ["O", 0.5518, 0.2308, 0.9543], ["Ca", 0.6293, 0.5944, 0.4773], ["O", 0.0953, 0.0267, 0.6022], ["Ca", 0.1371, 0.5923, 0.7645], ["O", 0.7462, 0.467, 0.5097], ["La", 0.089, 0.2704, 0.8092], ["Ca", 0.4976, 0.2357, 0.4602], ["O", 0.5352, 0.0307, 0.4393], ["O", 0.2573, 0.2516, 0.626], ["O", 0.2198, 0.9444, 0.5102], ["Ca", 0.9075, 0.8061, 0.7348], ["O", 0.5359, 0.7342, 0.5109], ["O", 0.5313, 0.7541, 0.6808], ["O", 0.6256, 0.6163, 0.4077], ["Ca", 0.6852, 0.8908, 0.8363], ["O", 0.3595, 0.5967, 0.7618], ["O", 0.785, 0.0357, 0.6073], ["La", 0.8618, 0.0923, 0.7513], ["O", 0.5739, 0.7374, 0.8004], ["O", 0.8165, 0.496, 0.9631], ["O", 0.6072, 0.4731, 0.8902], ["Ca", 0.5346, 0.0348, 0.9182], ["O", 0.3838, 0.9274, 0.7825], ["Ca", 0.7067, 0.3565, 0.9304], ["O", 0.631, 0.6315, 0.9844], ["O", 0.4555, 0.7684, 0.9597], ["La", 0.5191, 0.2064, 0.7302], ["O", 0.7923, 0.4972, 0.6829], ["La", 0.9609, 0.979, 0.6504], ["La", 0.3946, 0.1136, 0.8177], ["Ca", 0.2464, 0.7685, 0.9403], ["O", 0.011, 0.2888, 0.7482], ["O", 0.4763, 0.4662, 0.4414], ["O", 0.2734, 0.1946, 0.7617], ["O", 0.962, 0.6121, 0.7341], ["La", 0.6422, 0.1326, 0.5621], ["La", 0.5701, 0.6766, 0.9042], ["Ca", 0.3912, 0.8834, 0.6522], ["O", 0.3892, 0.1548, 0.8872], ["O", 0.1301, 0.1264, 0.9857], ["O", 0.6828, 0.0872, 0.8724], ["O", 0.8617, 0.8934, 0.7947], ["Ca", 0.6358, 0.0005, 0.6548], ["O", 0.6289, 0.9692, 0.5195], ["Ca", 0.7135, 0.6821, 0.6573], ["La", 0.436, 0.904, 0.4956], ["La", 0.7028, 0.2444, 0.8217], ["O", 0.5, 0.8623, 0.8754], ["O", 0.8384, 0.3328, 0.8793], ["O", 0.7477, 0.9466, 0.7102], ["La", 0.521, 0.527, 0.803], ["O", 0.7309, 0.0194, 0.954], ["O", 0.2434, 0.5498, 0.9554], ["Ca", 0.7547, 0.4833, 0.5747], ["O", 0.4103, 0.144, 0.5125], ["Ca", 0.9254, 0.7789, 0.9185], ["O", 0.1733, 0.4893, 0.6983], ["O", 0.7147, 0.6686, 0.5951], ["Ca", 0.4193, 0.3676, 0.8872], ["O", 0.6452, 0.319, 0.6004], ["O", 0.7132, 0.2227, 0.4417], ["O", 0.9973, 0.589, 0.8974], ["Ca", 0.2116, 0.1402, 0.4865], ["O", 0.2539, 0.7736, 0.6866], ["La", 0.0416, 0.9135, 0.8313], ["O", 0.9538, 0.2563, 0.9579], ["O", 0.6053, 0.0642, 0.7863], ["Ca", 0.179, 0.5545, 0.867], ["Ca", 0.4611, 0.2621, 0.6347], ["O", 0.1046, 0.2014, 0.5368], ["O", 0.4421, 0.0047, 0.7029], ["Ca", 0.2573, 0.5004, 0.4444], ["La", 0.9943, 0.5805, 0.6672], ["O", 0.9832, 0.9682, 0.4413], ["La", 0.1828, 0.2791, 0.7024], ["O", 0.8817, 0.8638, 0.9857], ["O", 0.3921, 0.5746, 0.8579], ["O", 0.1534, 0.7961, 0.7847], ["La", 0.0361, 0.4637, 0.9454], ["O", 0.2919, 0.2852, 0.438], ["O", 0.0512, 0.4909, 0.4442], ["O", 0.9095, 0.7696, 0.6652], ["O", 0.4912, 0.3114, 0.8204], ["O", 0.0285, 0.9819, 0.7198], ["La", 0.5667, 0.8766, 0.7453], ["La", 0.2297, 0.9248, 0.7351], ["La", 0.785, 0.306, 0.6553], ["La", 0.8492, 0.535, 0.852], ["O", 0.3833, 0.3756, 0.9822], ["O", 0.7558, 0.7755, 0.4439], ["La", 0.8612, 0.1212, 0.9027], ["Ca", 0.7132, 0.797, 0.5468], ["O", 0.7308, 0.4606, 0.8018], ["La", 0.0708, 0.2712, 0.6007], ["O", 0.9304, 0.4296, 0.6125]]}, "structure_after_r2scan": {"lattice_angstrom": [[10.88, 0.0, 0.0], [0.0, 10.88, 0.0], [0.0, 0.0, 34.042]], "sites_fractional": [["Si", 0.025, 0.0261, 0.4001], ["Si", 0.233, 0.232, 0.397], ["Si", 0.9836, 0.4711, 0.4026], ["Si", 0.2694, 0.7723, 0.4019], ["Si", 0.4797, 0.9781, 0.3987], ["Si", 0.7677, 0.2699, 0.4004], ["Si", 0.5187, 0.5127, 0.3971], ["Si", 0.7275, 0.7296, 0.3997], ["Si", 0.1211, 0.3726, 0.3587], ["Si", 0.3752, 0.122, 0.359], ["Si", 0.1273, 0.8774, 0.3612], ["Si", 0.3714, 0.6255, 0.3605], ["Si", 0.628, 0.3729, 0.3587], ["Si", 0.8762, 0.1267, 0.3609], ["Si", 0.6244, 0.8732, 0.3596], ["Si", 0.8787, 0.6224, 0.3634], ["Si", 0.9978, 0.248, 0.3188], ["Si", 0.2492, 0.9987, 0.3191], ["Si", 0.0004, 0.7492, 0.3216], ["Si", 0.2483, 0.4997, 0.32], ["Si", 0.5005, 0.2488, 0.3197], ["Si", 0.7506, 0.0006, 0.3205], ["Si", 0.4987, 0.7492, 0.3195], ["Si", 0.7536, 0.5025, 0.32], ["Si", 0.125, 0.125, 0.2796], ["Si", 0.375, 0.375, 0.2796], ["Si", 0.125, 0.625, 0.2796], ["Si", 0.375, 0.875, 0.2796], ["Si", 0.625, 0.125, 0.2796], ["Si", 0.875, 0.375, 0.2796], ["Si", 0.625, 0.625, 0.2796], ["Si", 0.875, 0.875, 0.2796], ["Si", 0.0, 0.0, 0.2397], ["Si", 0.25, 0.25, 0.2397], ["Si", 0.0, 0.5, 0.2397], ["Si", 0.25, 0.75, 0.2397], ["Si", 0.5, 0.0, 0.2397], ["Si", 0.75, 0.25, 0.2397], ["Si", 0.5, 0.5, 0.2397], ["Si", 0.75, 0.75, 0.2397], ["Si", 0.125, 0.375, 0.1997], ["Si", 0.375, 0.125, 0.1997], ["Si", 0.125, 0.875, 0.1997], ["Si", 0.375, 0.625, 0.1997], ["Si", 0.625, 0.375, 0.1997], ["Si", 0.875, 0.125, 0.1997], ["Si", 0.625, 0.875, 0.1997], ["Si", 0.875, 0.625, 0.1997], ["Si", 0.0, 0.25, 0.1598], ["Si", 0.25, 0.0, 0.1598], ["Si", 0.0, 0.75, 0.1598], ["Si", 0.25, 0.5, 0.1598], ["Si", 0.5, 0.25, 0.1598], ["Si", 0.75, 0.0, 0.1598], ["Si", 0.5, 0.75, 0.1598], ["Si", 0.75, 0.5, 0.1598], ["Si", 0.125, 0.125, 0.1198], ["Si", 0.375, 0.375, 0.1198], ["Si", 0.125, 0.625, 0.1198], ["Si", 0.375, 0.875, 0.1198], ["Si", 0.625, 0.125, 0.1198], ["Si", 0.875, 0.375, 0.1198], ["Si", 0.625, 0.625, 0.1198], ["Si", 0.875, 0.875, 0.1198], ["Si", 0.9992, 0.0013, 0.0804], ["Si", 0.2516, 0.2496, 0.078], ["Si", 0.0024, 0.4983, 0.079], ["Si", 0.2505, 0.749, 0.0794], ["Si", 0.5008, 0.0002, 0.0783], ["Si", 0.75, 0.2491, 0.0786], ["Si", 0.5003, 0.4985, 0.081], ["Si", 0.7472, 0.7528, 0.0815], ["Si", 0.1252, 0.3744, 0.0362], ["Si", 0.3825, 0.1284, 0.0365], ["Si", 0.1287, 0.8806, 0.0408], ["Si", 0.3753, 0.6194, 0.0406], ["Si", 0.6252, 0.3792, 0.0399], ["Si", 0.8688, 0.1157, 0.0385], ["Si", 0.6222, 0.8682, 0.039], ["Si", 0.8766, 0.633, 0.043], ["Si", 0.0158, 0.2173, 0.0003], ["Si", 0.2365, 0.0187, 0.9991], ["Si", 0.9833, 0.7745, 0.0037], ["Si", 0.2779, 0.4832, 0.9968], ["Si", 0.4883, 0.2773, 0.9964], ["Si", 0.7631, 0.9678, 0.9979], ["Si", 0.5158, 0.7215, 0.0001], ["Si", 0.7344, 0.5299, 0.0043], ["La", 0.7579, 0.9941, 0.4711], ["O", 0.9774, 0.2259, 0.6599], ["O", 0.0473, 0.7184, 0.9649], ["O", 0.4578, 0.0101, 0.605], ["La", 0.3277, 0.6009, 0.7043], ["O", 0.1433, 0.1056, 0.8391], ["O", 0.9616, 0.0061, 0.8973], ["O", 0.273, 0.9752, 0.955], ["O", 0.8756, 0.1586, 0.8186], ["O", 0.7468, 0.7718, 0.8774], ["La", 0.1513, 0.1371, 0.9082], ["Ca", 0.0515, 0.826, 0.4794], ["O", 0.138, 0.3652, 0.8895], ["O", 0.0025, 0.5118, 0.8162], ["La", 0.3, 0.7941, 0.828], ["O", 0.6874, 0.2755, 0.7476], ["Ca", 0.9834, 0.0412, 0.5389], ["O", 0.1315, 0.1293, 0.414], ["Ca", 0.2915, 0.0909, 0.5747], ["O", 0.8754, 0.3692, 0.4151], ["O", 0.2192, 0.7185, 0.4431], ["O", 0.8798, 0.8765, 0.5152], ["O", 0.3696, 0.3844, 0.6943], ["Ca", 0.804, 0.4563, 0.7448], ["O", 0.1298, 0.7907, 0.8767], ["Ca", 0.871, 0.3224, 0.4914], ["O", 0.5744, 0.2211, 0.6695], ["O", 0.3767, 0.8748, 0.4143], ["O", 0.7987, 0.1473, 0.5196], ["O", 0.5508, 0.2418, 0.9548], ["Ca", 0.6292, 0.5954, 0.476], ["O", 0.0783, 0.0593, 0.5971], ["Ca", 0.0833, 0.6178, 0.764], ["O", 0.7504, 0.4739, 0.5088], ["La", 0.0343, 0.2938, 0.8157], ["Ca", 0.495, 0.238, 0.4604], ["O", 0.5274, 0.033, 0.4402], ["O", 0.2667, 0.2724, 0.6063], ["O", 0.1843, 0.9614, 0.5092], ["Ca", 0.8764, 0.8318, 0.7309], ["O", 0.522, 0.7363, 0.5069], ["O", 0.4992, 0.7457, 0.6881], ["O", 0.6238, 0.6182, 0.4069], ["Ca", 0.6525, 0.9258, 0.8343], ["O", 0.3085, 0.619, 0.7708], ["O", 0.7628, 0.0843, 0.6174], ["La", 0.8216, 0.1113, 0.75], ["O", 0.5351, 0.7513, 0.8118], ["O", 0.8025, 0.4714, 0.9665], ["O", 0.5874, 0.5226, 0.8806], ["Ca", 0.4874, 0.053, 0.9205], ["O", 0.3497, 0.9393, 0.7828], ["Ca", 0.6581, 0.401, 0.9259], ["O", 0.6255, 0.6224, 0.9854], ["O", 0.4501, 0.7661, 0.96], ["La", 0.4782, 0.2224, 0.7275], ["O", 0.7639, 0.5031, 0.6786], ["La", 0.9433, 0.0022, 0.647], ["La", 0.3592, 0.1256, 0.8205], ["Ca", 0.2412, 0.7682, 0.9366], ["O", 0.9723, 0.3078, 0.7514], ["O", 0.4758, 0.4672, 0.4407], ["O", 0.2508, 0.1877, 0.7552], ["O", 0.9103, 0.6339, 0.7323], ["La", 0.631, 0.1368, 0.5631], ["La", 0.5454, 0.7229, 0.8961], ["Ca", 0.3752, 0.8757, 0.6532], ["O", 0.3457, 0.177, 0.8915], ["O", 0.1304, 0.1238, 0.9891], ["O", 0.639, 0.1023, 0.8742], ["O", 0.8168, 0.9163, 0.791], ["Ca", 0.6007, 0.0274, 0.6565], ["O", 0.6106, 0.9698, 0.5204], ["Ca", 0.6802, 0.6921, 0.6577], ["La", 0.4205, 0.9094, 0.4962], ["La", 0.6626, 0.2615, 0.8227], ["O", 0.4361, 0.8943, 0.8762], ["O", 0.7922, 0.3445, 0.8797], ["O", 0.7081, 0.9639, 0.711], ["La", 0.4807, 0.5422, 0.8097], ["O", 0.7012, 0.0145, 0.9578], ["O", 0.2312, 0.5433, 0.9559], ["Ca", 0.742, 0.4954, 0.5729], ["O", 0.3985, 0.1451, 0.5126], ["Ca", 0.93, 0.7982, 0.9137], ["O", 0.1278, 0.5108, 0.7019], ["O", 0.6845, 0.6753, 0.5953], ["Ca", 0.3553, 0.3872, 0.8889], ["O", 0.6284, 0.334, 0.5957], ["O", 0.7104, 0.2208, 0.4412], ["O", 0.954, 0.5932, 0.8981], ["Ca", 0.2007, 0.1569, 0.4862], ["O", 0.2238, 0.7927, 0.6881], ["La", 0.9911, 0.9456, 0.8291], ["O", 0.9702, 0.2512, 0.9558], ["O", 0.5667, 0.0796, 0.7886], ["Ca", 0.1284, 0.5761, 0.8636], ["Ca", 0.4435, 0.329, 0.6323], ["O", 0.0574, 0.2387, 0.525], ["O", 0.4221, 0.0093, 0.702], ["Ca", 0.2575, 0.5075, 0.4449], ["La", 0.9584, 0.5958, 0.6654], ["O", 0.9704, 0.976, 0.4409], ["La", 0.1344, 0.296, 0.7068], ["O", 0.875, 0.8685, 0.9852], ["O", 0.342, 0.5982, 0.8638], ["O", 0.1058, 0.8256, 0.7839], ["La", 0.0152, 0.4687, 0.9438], ["O", 0.2899, 0.2889, 0.4375], ["O", 0.0543, 0.502, 0.4426], ["O", 0.8798, 0.7918, 0.6622], ["O", 0.4459, 0.3277, 0.8253], ["O", 0.9957, 0.01, 0.717], ["La", 0.5356, 0.8872, 0.7471], ["La", 0.2003, 0.9546, 0.7342], ["La", 0.7683, 0.3093, 0.6496], ["La", 0.803, 0.5629, 0.8504], ["O", 0.3799, 0.3779, 0.9834], ["O", 0.7544, 0.7749, 0.4436], ["La", 0.8085, 0.1408, 0.9099], ["Ca", 0.694, 0.7957, 0.545], ["O", 0.689, 0.4771, 0.8006], ["La", 0.0642, 0.287, 0.5943], ["O", 0.9151, 0.4405, 0.6096]]}, "definitions": "The barrier for holes is the channel's valence edge less the insulator's, and that for electrons is the insulator's conduction edge less the channel's. By our own rule, the glass's valence edge passes over one filled level for every 20 anions, which in oxides usually puts it 0.2 to 0.7 eV under the highest, and with nitrogen can put it further. Its conduction edge passes over up to as many empty levels that are spread over fewer than ten atoms.", "run_times": ["r²SCAN and HSE06 on the channel's crystal in our DFT code (8 atoms): 26 s on 16 vCPUs (Intel Xeon).", "melt, quench and vibrations of the glass with PET-MAD, 6 runs (99 atoms): 1,906 to 2,664 s each on 4 vCPUs (AMD EPYC).", "r²SCAN relaxation of the glass in our DFT code, 6 runs (99 atoms): 201 to 595 s each on 16 vCPUs (AMD EPYC).", "levels of the glass in our DFT code, once with HSE06 and twice with dielectric-dependent PBE0, 6 runs (99 atoms): 333 to 953 s each on 16 vCPUs (AMD EPYC, Intel Xeon).", "melt and quench of the insulator on the channel with PET-MAD, 10 runs (212 atoms): 420 to 1,772 s each on 16 vCPUs (AMD EPYC, Intel Xeon).", "r²SCAN relaxation of the stack in our DFT code, 10 runs (212 atoms): 165 to 870 s each on 16 vCPUs (AMD EPYC, Intel Xeon)."]}